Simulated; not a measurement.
{"material": "amorphous Al₆₆Hf₃₄ oxide", "family": "amorphous high-κ oxides", "design": {"base": "Al", "second": "Hf", "second_percent": 34, "third": null, "third_percent": 0, "fourth": null, "fourth_percent": 0, "nitrogen": 0}, "nominal_atomic_percent": {"Al": 24.72, "Hf": 12.73, "O": 62.55}, "method": "One cell of this glass, which learned potentials quenched from the melt and DFT then relaxed. One cell's values scatter about the glass's. Springs kept the hot anions from pairing. So fast a quench leaves more disorder than a real glass has, and the composition may really crystallise or unmix. VASP then calculated the cells in r²SCAN+rVV10 at one k-point, without spin. A cell counts as relaxed if no force is over 0.15 eV/Å. A learned potential proposes how the ions follow a strain or a field, and directions in which it slides are pinned. That can leave one cell's modulus a fifth too high. The moduli are Voigt's averages, an upper bound. Neighbours are counted within 1.32 times the cation's usual distance to its three nearest anions, and their means are over the cations. The mean bond length averages each kind of bond's median. The formation energy is from the elements' crystals and molecules, whose runs had their own cutoff and k-meshes, with no correction. The electrons' responses are plain r²SCAN's. The spectrum is of independent electrons on a finer mesh, with the empty bands raised by HSE06's shift. Tauc's line is fitted where α is 30,000 to 200,000 per cm, and no gap is given where it ends well below the cells' lowest transitions. The index is at 633 nm, from ε∞ in a finite field, with that spectrum's dispersion.", "check_against_measurements": {"summary": "Against measurements on dense films and bulk glasses of oxides and oxynitrides, this method's mean error, and its root-mean-square error in a change, were: density 1% low and 5% (45 cases); Young's modulus 18% low and 21% (29 cases); index 1% high and 3% (34 cases); dielectric constant κ 3% low and 37% (76 cases); Tauc gap 13% low and 23% (31 cases, and 1 with no value). Over amorphous materials of all sorts, they were 1% high and 2% for 50 bond lengths, and 1% high and 13% for 53 coordination numbers. No formation energy or thermal conductivity was compared.", "properties": {"density": {"bar": "met", "least_change_taken_as_resolved": "12%"}, "Young's modulus": {"bar": "missed, with an error in a change of 21% (23% among films), against a bar of 11% and 64% for predicting no change", "least_change_taken_as_resolved": "26%"}, "refractive index": {"bar": "missed, with an error in a change of 4.1% among films, against a bar of 3.5% and 19% for predicting no change", "least_change_taken_as_resolved": "7%"}, "dielectric constant κ": {"bar": "missed, with an error in a change of 37% (45% among films), against a bar of 15% and 90% for predicting no change", "least_change_taken_as_resolved": "57%"}, "Tauc gap": {"bar": "missed, with an error in a change of 23%, against a bar of 9% and 39% for predicting no change", "least_change_taken_as_resolved": "26%"}, "mean bond length": {"bar": "missed, with an error in a change of 2.7% among films, against a bar of 2% and 22% for predicting no change", "least_change_taken_as_resolved": "4%"}, "mean coordination number": {"bar": "missed, with an error in a change of 13% (15% among films), against a bar of 10% and 69% for predicting no change", "least_change_taken_as_resolved": "17%"}}}, "atoms_in_the_cell": {"Al": 24, "Hf": 13, "O": 62}, "density_g_per_cm3": 6.019, "youngs_modulus_gpa": 170.353, "mean_coordination": 5.216, "mean_bond_length_angstrom": 1.933, "formation_energy_ev_per_atom": -3.416, "static_dielectric_constant": 13.926, "refractive_index": 1.87, "tauc_gap_ev": 5.817, "bulk_modulus_gpa": 150.601, "shear_modulus_gpa": 64.947, "electronic_dielectric_constant": 3.422, "hse06_gap_between_levels_at_gamma_ev": 5.525, "failures": [], "structure_from_the_learned_potential": {"cubic_cell_side_angstrom": 10.308, "positions_angstrom": {"Al": [[1.207, 7.486, 5.538], [0.402, 8.75, 0.987], [9.249, 5.192, 6.719], [10.186, 1.517, 8.723], [2.07, 2.465, 0.065], [2.654, 1.308, 3.966], [6.728, 0.746, 6.68], [9.154, 6.103, 1.332], [1.442, 4.679, 1.896], [7.815, 0.226, 9.518], [6.746, 1.736, 3.546], [9.945, 4.447, 9.633], [5.135, 9.61, 8.938], [1.176, 4.139, 5.036], [9.755, 6.077, 4.222], [9.339, 9.197, 3.775], [2.793, 8.888, 2.99], [6.914, 5.331, 3.54], [2.347, 1.251, 7.211], [7.639, 2.908, 7.972], [9.447, 9.557, 6.89], [7.211, 3.824, 0.886], [6.171, 8.546, 2.912], [4.066, 9.995, 5.94]], "Hf": [[4.72, 3.295, 5.444], [5.849, 5.207, 8.153], [9.773, 1.648, 1.669], [3.613, 7.124, 0.581], [4.509, 3.974, 2.282], [2.178, 5.04, 8.003], [4.606, 0.891, 1.725], [7.198, 7.297, 10.048], [2.013, 8.324, 8.336], [4.844, 2.381, 9.044], [9.67, 1.854, 5.252], [6.948, 7.697, 5.838], [4.045, 6.6, 5.082]], "O": [[9.158, 2.935, 8.924], [3.057, 9.951, 4.464], [6.395, 3.722, 4.219], [8.56, 1.666, 3.553], [3.12, 5.305, 1.528], [6.764, 7.741, 1.509], [2.353, 6.561, 9.399], [4.39, 8.397, 2.282], [5.37, 6.387, 9.884], [0.805, 4.99, 3.489], [4.061, 2.301, 3.439], [6.781, 9.144, 9.372], [2.492, 7.541, 4.249], [9.258, 7.739, 0.744], [6.214, 4.971, 1.907], [9.221, 0.052, 8.457], [1.395, 2.945, 1.693], [6.054, 0.086, 2.823], [6.137, 2.46, 1.892], [3.835, 2.706, 0.682], [1.95, 8.054, 1.604], [8.335, 6.194, 5.462], [8.144, 1.869, 6.544], [8.358, 0.743, 0.713], [10.268, 7.759, 4.156], [7.723, 4.586, 7.476], [5.66, 3.021, 7.239], [3.444, 1.609, 5.868], [9.815, 10.137, 5.235], [5.964, 6.76, 4.081], [1.354, 3.761, 9.372], [8.83, 3.352, 1.319], [6.868, 1.364, 8.559], [2.73, 0.398, 2.259], [3.971, 4.337, 8.653], [4.975, 8.404, 5.649], [0.928, 9.098, 9.678], [0.38, 8.316, 6.938], [0.633, 1.504, 7.123], [3.834, 8.587, 9.404], [5.065, 5.35, 6.312], [5.165, 0.071, 7.351], [2.914, 1.776, 8.772], [2.688, 9.816, 7.132], [8.556, 5.752, 2.946], [10.182, 9.883, 2.348], [2.513, 4.05, 6.214], [10.28, 5.408, 8.156], [9.801, 3.792, 5.686], [7.661, 9.431, 6.6], [2.639, 6.895, 6.738], [4.977, 0.588, 10.124], [6.398, 3.643, 9.622], [1.223, 2.3, 4.385], [3.922, 4.802, 4.051], [0.301, 5.362, 0.79], [6.806, 7.011, 7.776], [0.518, 5.858, 5.709], [8.168, 5.415, 10.307], [0.661, 1.354, 10.272], [7.652, 8.681, 4.011], [5.962, 1.317, 5.145]]}}, "structure_relaxed_by_dft": {"cubic_cell_side_angstrom": 10.299, "positions_angstrom": {"Al": [[1.202, 7.483, 5.534], [0.399, 8.745, 0.984], [9.244, 5.194, 6.719], [10.183, 1.521, 8.721], [2.082, 2.448, 0.064], [2.648, 1.311, 3.951], [6.716, 0.753, 6.672], [9.149, 6.094, 1.333], [1.446, 4.679, 1.89], [7.814, 0.228, 9.515], [6.74, 1.75, 3.544], [9.933, 4.442, 9.627], [5.135, 9.594, 8.926], [1.173, 4.14, 5.03], [9.74, 6.068, 4.222], [9.327, 9.192, 3.777], [2.781, 8.883, 2.984], [6.899, 5.331, 3.524], [2.343, 1.248, 7.2], [7.626, 2.909, 7.975], [9.429, 9.549, 6.89], [7.207, 3.808, 0.885], [6.17, 8.552, 2.911], [4.056, 9.982, 5.932]], "Hf": [[4.713, 3.291, 5.435], [5.845, 5.2, 8.152], [9.787, 1.656, 1.684], [3.622, 7.116, 0.579], [4.505, 3.965, 2.264], [2.182, 5.028, 8.006], [4.598, 0.879, 1.725], [7.202, 7.292, 10.04], [2.007, 8.31, 8.328], [4.845, 2.357, 9.02], [9.658, 1.855, 5.254], [6.934, 7.691, 5.836], [4.03, 6.58, 5.082]], "O": [[9.15, 2.934, 8.921], [3.054, 9.948, 4.455], [6.389, 3.72, 4.202], [8.554, 1.664, 3.553], [3.118, 5.298, 1.516], [6.75, 7.726, 1.515], [2.358, 6.548, 9.388], [4.386, 8.403, 2.273], [5.362, 6.376, 9.883], [0.798, 4.987, 3.481], [4.056, 2.298, 3.428], [6.781, 9.136, 9.368], [2.489, 7.541, 4.247], [9.246, 7.731, 0.73], [6.208, 4.967, 1.894], [9.212, 0.064, 8.445], [1.408, 2.944, 1.692], [6.053, 0.094, 2.836], [6.133, 2.456, 1.889], [3.839, 2.686, 0.679], [1.942, 8.042, 1.6], [8.33, 6.198, 5.468], [8.133, 1.876, 6.541], [8.371, 0.75, 0.713], [10.253, 7.751, 4.151], [7.722, 4.589, 7.478], [5.675, 3.024, 7.228], [3.441, 1.611, 5.859], [9.797, 10.127, 5.238], [5.953, 6.753, 4.082], [1.354, 3.746, 9.368], [8.832, 3.352, 1.326], [6.86, 1.356, 8.552], [2.713, 0.396, 2.251], [3.971, 4.314, 8.642], [4.964, 8.396, 5.65], [0.922, 9.094, 9.665], [0.369, 8.304, 6.934], [0.63, 1.516, 7.114], [3.832, 8.573, 9.386], [5.053, 5.344, 6.314], [5.145, 0.091, 7.35], [2.91, 1.762, 8.764], [2.674, 9.804, 7.112], [8.543, 5.749, 2.945], [10.173, 9.871, 2.352], [2.526, 4.05, 6.192], [10.279, 5.404, 8.152], [9.787, 3.795, 5.682], [7.642, 9.428, 6.598], [2.626, 6.879, 6.737], [4.975, 0.572, 10.118], [6.4, 3.622, 9.608], [1.212, 2.301, 4.371], [3.923, 4.801, 4.032], [0.306, 5.362, 0.782], [6.798, 7.012, 7.783], [0.519, 5.852, 5.703], [8.163, 5.401, 10.297], [0.669, 1.345, 10.267], [7.643, 8.674, 4.015], [5.955, 1.33, 5.142]]}}, "run_times": ["melt and quench on the learned potential PET-MAD-S 1.6, 2 runs (99 atoms): 6,459 to 6,876 s each on 4 vCPUs (AMD EPYC).", "r²SCAN+rVV10 relaxation in VASP, 6 runs (96 to 104 atoms): 187 to 462 s each on 16 vCPUs (AMD EPYC, Intel Xeon).", "r²SCAN response to a field in VASP, 4 runs (96 to 104 atoms): 513 to 1,547 s each on 16 vCPUs (AMD EPYC, Intel Xeon).", "r²SCAN+rVV10 force constants in VASP, 4 runs (96 to 104 atoms): 486 to 797 s each on 16 vCPUs (AMD EPYC).", "r²SCAN+rVV10 elastic constants in VASP, 6 runs (96 to 104 atoms): 471 to 1,071 s each on 16 vCPUs (AMD EPYC, Intel Xeon).", "HSE06 levels in VASP, 4 runs (96 to 104 atoms): 98 to 213 s each on 16 vCPUs (AMD EPYC, Intel Xeon).", "r²SCAN optical spectrum in VASP, 4 runs (96 to 104 atoms): 380 to 978 s each on 16 vCPUs (AMD EPYC, Intel Xeon).", "melt and quench on the learned potential PET-MAD-S 1.6 (with VASP's single points, to correct its pressure), 4 runs (96 to 104 atoms): 5,615 to 7,244 s each on 4 vCPUs (AMD EPYC)."]}